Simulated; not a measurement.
{"formula": "Mn2GaN", "space_group": "P6_3/mmc", "property": "magnetocrystalline anisotropy and orbital moments", "method": {"name": "r²SCAN with spin–orbit coupling, in the projected form, by second variation, summed by tetrahedra, without the spins' canting", "program": "dft", "known_error": "On 20 ferromagnetic metals in our tests, given their measured structures and orders, it had the measured easy direction for 16 and the anisotropy constant within a factor of two for 10, but another order can reverse its sign. r²SCAN has no unique form for spins that can tilt. On 60 random magnets with small cells, in the DFT code but with smearing, older PAW data and coarser k-meshes, the spin–orbit part in its multicollinear form, which we trust less, differed from the projected form's by a median of 21%, and had the other sign for 6."}, "notes": ["The anisotropy is for 0 K, and includes the dipolar energy. We haven't tested the orbital moments against measurements.", "The remaining notes are on the crystal's structure and ground state.", "r²SCAN can give a metal moments that are too large, or that the real one lacks, and can choose the wrong order.", "r²SCAN's large moments on Mn made several metals' volumes over 5% too large in our tests."], "caution": "The crystal's structure or ground state is in some doubt; see the notes after the results.", "structure": {"cell": {"a": 2.925, "c": 12.942}, "sites": [["Mn", "4f", "1/3", "2/3", 0.5879], ["Ga", "2c", "1/3", "2/3", 0.25], ["N", "2a", 0, 0, 0]], "relaxed_in": "r²SCAN", "starting_structure": "a calculated one from the Open Quantum Materials Database"}, "values": {"anisotropy_constant_MJ_per_m3": 0.0061, "anisotropy_energy_meV_per_magnetic_atom": 0.0009, "hard_axis": "[120]", "direction_is_clear_of_the_k_point_error": false, "orbital_moments_μB": {"spins along a": {"Mn": 0.002}, "spins along c": {"Mn": 0.003}}}, "ground_state": {"method": "r²SCAN", "program": "dft", "energy_above_hull_meV_per_atom": 35, "magnetic_order": "antiferromagnetic"}, "notes_on_the_results": {"notes": ["In the calculated order, spins are opposed in 2/3 of the Mn–Mn pairs at 2.83 Å and in 2/3 at 2.92 Å. The real crystal's pattern can be another.", "Spin–orbit coupling is added to the collinear state by second variation. In r²SCAN the spin moments within atomic spheres are Mn ±3.05, Ga ±0.07 μB.", "The easiest direction comes out as a. Spins along c cost 0.0009 meV per magnetic atom more, and along [120], the hardest, 0.0579. The barrier between the first two is K = 0.0061 MJ/m³, to within about 0.0154 from the k-points and how they are summed. K is too near its error, so which direction is easier isn't settled. The order has less symmetry than the crystal, and this is for the domain whose spins are reversed by the shortest step along [110] and kept by that along a.", "In meV per magnetic atom, the energy along c less that along a is made of −0.0292 from spin–orbit coupling in second variation with smearing, +0.0007 from removing the smearing and +0.0294 from the dipolar fields between the atoms (without a sample's shape). Half the change in each element's spin–orbit energy is Mn −0.0369, Ga +0.0076, N +0.0012. That splits what two elements cause together equally between them, and would add up to the first part if second order were exact.", "Orbital moments are means over a site's atoms, projected on orthogonalised (Löwdin) atomic orbitals, in second variation, and positive where parallel to the atom's spin.", "The dipolar part is summed over the spin density of the run without spin–orbit coupling. It leaves out each atom's field on itself, taking an atom to be all the points that lie nearest to it. With touching spheres as the atoms, it would be +0.0261 meV per magnetic atom, in place of +0.0294.", "In its projected form, r²SCAN sees the spin density only along the direction that is being tested, so a tilt of the spins away from that direction has no exchange field. Symmetry lets the spins cant when they lie along some of these directions. The projected form leaves out the energy of that canting, which can exceed the whole anisotropy, and reverse its sign.", "The finest k-mesh has 1,600 points. The directions' energies are summed on it by tetrahedra, which have no smearing but converge more slowly with the k-mesh. The density, the spin and orbital moments and the elements' shares have a Gaussian smearing of 0.1 eV. The PAW data and the cutoff, of 561 eV, are the defaults of the DFT code.", "The remaining notes are on the crystal's structure and ground state.", "In its magnetic order, a distortion strains the crystal by up to 0.2% and shifts atoms by up to 0.05 Å, which is averaged out in the structure that is given."]}, "run_times": {"this_property": ["r²SCAN single point (16 atoms, 200 k-points, spin-polarised): 17 s on 8 vCPUs (Intel Xeon).", "NumPy and SciPy, dipolar sum over the spin density: 4 s on 8 vCPUs (Intel Xeon).", "r²SCAN single point with force-theorem magnetic anisotropy, continued from the converged state (16 atoms, 200 k-points, 1,600-point k-mesh for the non-self-consistent bands, spin-polarised): 3.7 min on 8 vCPUs (Intel Xeon).", "Together these used 33 vCPU-minutes."]}}